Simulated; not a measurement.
{"formula": "LiScSiO4", "space_group": "Pnma", "property": "spin–orbit splittings at the band edges", "method": {"name": "r²SCAN with spin–orbit coupling", "program": "dft", "known_error": "In our tests on 11 semiconductors with no atom heavier than tellurium, r²SCAN's split-off energies were typically 5% under the measured ones (in Carrier and Wei, arXiv:cond-mat/0403409), while its gaps are usually too narrow, and its spin splittings have had only one test against measurement (Sakano et al., arXiv:1205.3005)."}, "notes": ["The bands, and so the gap, were made self-consistent with spin–orbit coupling, with no atom moved.", "The crystal has an inversion, which with time reversal keeps every level twofold, so no band's spins are split.", "Coordinates of k are in the reciprocal axes of the conventional cell.", "The remaining notes are on the crystal's structure and ground state.", "The gap in r²SCAN is typically 20 to 30% too narrow, by our tests."], "structure": {"cell": {"a": 10.414, "b": 5.97, "c": 4.807}, "sites": [["Li", "4a", 0, 0, 0], ["Sc", "4c", 0.2256, 0.25, 0.4924], ["Si", "4c", 0.4094, 0.25, 0.9314], ["O", "4c", 0.0528, 0.25, 0.699], ["O", "4c", 0.4004, 0.25, 0.2646], ["O", "8d", 0.1679, 0.5393, 0.2824]], "relaxed_in": "r²SCAN", "starting_structure": "a measured one from the Crystallography Open Database"}, "values": {"r²SCAN_gap_without_the_coupling_eV": 5.29, "r²SCAN_gap_with_the_coupling_eV": 5.29, "valence_top_at": "near k = (0, 0, 0.46)", "conduction_bottom_at": "Γ", "valence_spin_splitting_meV": 0, "valence_spin_splitting_coefficient_α_eV_Å": 0, "conduction_spin_splitting_meV": 0, "conduction_spin_splitting_coefficient_α_eV_Å": 0}, "ground_state": {"method": "r²SCAN", "program": "dft", "energy_above_hull_meV_per_atom": 0, "magnetic_order": "none"}, "notes_on_the_results": {"notes": ["Without the coupling, neither edge is a threefold level that lies clear of the other bands, so no split-off energy is given."]}, "run_times": {"this_property": ["r²SCAN+SOC single point with band energies (28 atoms, 36 k-points, with a search for the band edges over many further k-points): 13 s on 16 vCPUs (AMD EPYC)."]}}